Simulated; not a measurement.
{"formula": "ZrTe5", "space_group": "Cm", "property": "infrared spectrum", "method": {"name": "r²SCAN+rVV10, from the harmonic vibrations at Γ and the Born charges, with the response to a field in r²SCAN", "program": "dft", "known_error": "In our tests of r²SCAN on 200 measured infrared and Raman lines of 41 crystals, half of the frequencies were within 1.6% and nine in ten within 7%, soft ones worst, but no intensity was compared with a measurement."}, "notes": ["By symmetry, the optical modes are 10A′ + 5A″, seen in both Raman and infrared spectra.", "Only a few kinds of bond are examined in naming a mode's motion, so it may also stretch others.", "The lines are at their harmonic, transverse frequencies. Stability away from Γ wasn't calculated. Intensities are areas, averaged over directions and for a mole of the formula as it's written. A relative one has the largest as 100. Brackets give the direction of the field that is absorbed. Only the main shares of the kinetic energy are given.", "The remaining notes are on the crystal's structure and ground state.", "With spin–orbit coupling a gap in r²SCAN+rVV10 is usually too narrow, so it needn't be nearer the real one than the gap without."], "caution": "Some of these results are doubtful; see the notes after them.", "structure": {"cell": {"a": 13.897, "b": 3.998, "c": 8.904, "beta": 127.44}, "sites": [["Zr", "2a", 0, 0, 0], ["Te", "2a", 0.0572, 0, 0.7295], ["Te", "2a", 0.3664, 0, 0.681], ["Te", "2a", 0.5167, 0, 0.2618], ["Te", "2a", 0.6951, 0, 0.191], ["Te", "2a", 0.7523, 0, 0.9094]], "relaxed_in": "r²SCAN+rVV10", "starting_structure": "a calculated one from the Alexandria database"}, "values": {"infrared_active_lines": 15, "strongest_line_cm-1": 30, "its_intensity_km_per_mol": 469, "total_intensity_km_per_mol": 1941, "highest_polar_longitudinal_frequency_cm-1": 223, "lines": [{"frequency_cm-1": 30, "symmetry": "A″ (∥ b)", "relative_intensity": 100, "raman_active": true, "kinetic_energy": "Te 94%", "motion": "stretches Te–Te"}, {"frequency_cm-1": 39, "symmetry": "A′ (⊥ b)", "relative_intensity": 10, "raman_active": true, "kinetic_energy": "Te 92%"}, {"frequency_cm-1": 80, "symmetry": "A′ (⊥ b)", "relative_intensity": 30, "raman_active": true, "kinetic_energy": "Te 92%"}, {"frequency_cm-1": 88, "symmetry": "A″ (∥ b)", "relative_intensity": 28, "raman_active": true, "kinetic_energy": "Te 100%"}, {"frequency_cm-1": 92, "symmetry": "A′ (⊥ b)", "relative_intensity": 13, "raman_active": true, "kinetic_energy": "Te 93%", "motion": "stretches Te–Te"}, {"frequency_cm-1": 93, "symmetry": "A″ (∥ b)", "relative_intensity": 26, "raman_active": true, "kinetic_energy": "Te 97%"}, {"frequency_cm-1": 103, "symmetry": "A′ (⊥ b)", "relative_intensity": 16, "raman_active": true, "kinetic_energy": "Te 97%", "motion": "stretches Te–Te"}, {"frequency_cm-1": 113, "symmetry": "A″ (∥ b)", "relative_intensity": 28, "raman_active": true, "kinetic_energy": "Te 100%", "motion": "stretches Te–Te"}, {"frequency_cm-1": 118, "symmetry": "A′ (⊥ b)", "relative_intensity": 29, "raman_active": true, "kinetic_energy": "Te 99%"}, {"frequency_cm-1": 119, "symmetry": "A′ (⊥ b)", "relative_intensity": 1, "raman_active": true, "kinetic_energy": "Te 99%"}, {"frequency_cm-1": 138, "symmetry": "A′ (⊥ b)", "relative_intensity": 2, "raman_active": true, "kinetic_energy": "Te 96%"}, {"frequency_cm-1": 160, "symmetry": "A′ (⊥ b)", "relative_intensity": 56, "raman_active": true, "kinetic_energy": "Te 100%", "motion": "stretches Te–Te"}, {"frequency_cm-1": 178, "symmetry": "A″ (∥ b)", "relative_intensity": 55, "raman_active": true, "kinetic_energy": "Zr 79%, Te 21%", "motion": "stretches Zr–Te"}, {"frequency_cm-1": 214, "symmetry": "A′ (⊥ b)", "relative_intensity": 2, "raman_active": true, "kinetic_energy": "Zr 69%, Te 31%", "motion": "stretches Zr–Te"}, {"frequency_cm-1": 220, "symmetry": "A′ (⊥ b)", "relative_intensity": 21, "raman_active": true, "kinetic_energy": "Zr 73%, Te 27%", "motion": "stretches Zr–Te"}]}, "ground_state": {"method": "r²SCAN+rVV10", "program": "dft", "energy_above_hull_meV_per_atom": 41, "magnetic_order": "none"}, "notes_on_the_results": {"notes": ["The Born charges, as means over directions and each element's atoms, are 1.94 for Zr and −0.39 for Te. A line's dipole needn't follow from the mean Born charges, since their principal values run from −0.10 to 3.40 for Zr and from −6.09 to 8.87 for Te.", "Spin–orbit coupling more than halves the gap in r²SCAN+rVV10, so these values, which leave it out, may be far off.", "The remaining notes are on the crystal's structure and ground state.", "The crystal lies 41 meV per atom above another structure of this formula, one from the Materials Project in space group Cmcm.", "In r²SCAN+rVV10, a gap as narrow as this crystal's is often half the real one, or less."]}, "run_times": {"this_property": ["r²SCAN+rVV10 finite-difference Γ-point phonons with their ground state, 2 runs (6 atoms): 1.7 min (225 k-points) and 6.0 min (800 k-points) on 16 vCPUs (AMD EPYC).", "r²SCAN DFPT permittivity and Born charges with their ground state (6 atoms, 225 k-points, 450-point k-mesh for the density and further k-points of its own for the field's response): 77 s on 16 vCPUs (AMD EPYC).", "Together these used 2.4 vCPU-hours."]}}